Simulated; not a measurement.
{"formula": "LaScSe3", "space_group": "Pnma", "property": "band gap", "method": {"name": "HSE06, without phonons or spin–orbit coupling, but for the values that name the coupling", "program": "dft"}, "notes": ["The change that spin–orbit coupling makes to the gap is from HSE06 made self-consistent with it.", "In our tests on 16 gaps under 4 eV, HSE06 with the coupling was 0.2 eV narrower than measured on average, and it can be 1 eV narrower in an ionic crystal."], "structure": {"cell": {"a": 8.43, "b": 4.096, "c": 14.088}, "sites": [["La", "4c", 0.0862, 0.25, 0.1735], ["Sc", "4c", 0.3401, 0.25, 0.9469], ["Se", "4c", 0.19, 0.25, 0.784], ["Se", "4c", 0.3433, 0.25, 0.514], ["Se", "4c", 0.4784, 0.25, 0.1152]], "relaxed_in": "r²SCAN+rVV10", "starting_structure": "a calculated one from the Alexandria database"}, "values": {"band_gap_eV": 0.57, "gap_type": "direct", "valence_top_at": "Γ", "conduction_bottom_at": "Γ", "least_direct_gap_eV": 0.57, "band_gap_with_spin_orbit_eV": 0.51, "least_direct_gap_with_spin_orbit_eV": 0.51}, "ground_state": {"method": "r²SCAN+rVV10", "program": "dft", "energy_above_hull_meV_per_atom": 21, "band_gap_eV": 0.23, "magnetic_order": "none"}, "notes_on_the_results": {"notes": ["The remaining notes are on the crystal's structure and ground state.", "The crystal lies 21 meV per atom above another structure of this formula, one from our own calculations in space group Pnma too but with its atoms arranged differently."], "on_the_method": {"known_error": "In our tests on 27 semiconductors to which it gave under 1 eV, HSE06 missed the measured gap by 0.2 eV on average."}}, "run_times": {"this_property": ["HSE06 single point with band energies, 2 runs (20 atoms, 32 k-points): 49 s (bands at 1 k-point) and 64 s (bands at 4 k-points) on 32 vCPUs (AMD EPYC).", "HSE06 single point with band energies, 2 runs (20 atoms, 8 k-points): 27 s (bands at 1 k-point) and 36 s (bands at 4 k-points) on 16 vCPUs (AMD EPYC).", "r²SCAN+SOC single point with band energies (20 atoms, 30 k-points, with a search for the band edges over many further k-points): 55 s on 16 vCPUs (AMD EPYC).", "HSE06+SOC single point (20 atoms, 8 k-points): 90 s on 32 vCPUs (AMD EPYC).", "HSE06+SOC single point with band energies (20 atoms, 8 k-points, bands at 4 k-points): 3.7 min on 32 vCPUs (AMD EPYC).", "r²SCAN single point, 2 runs (20 atoms): 25 s (30 k-points) and 42 s (84 k-points) on 4 vCPUs (AMD EPYC).", "r²SCAN single point with band energies (20 atoms, 48 k-points, bands at 84 k-points): 25 s on 16 vCPUs (AMD EPYC).", "r²SCAN single point with band energies (20 atoms, 48 k-points, bands at 4 k-points): 27 s on 4 vCPUs (AMD EPYC).", "Together these used 4.5 vCPU-hours."]}}